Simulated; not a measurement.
{"material": "amorphous SiO₂/largely crystalline HfO₂ with an oxide layer of 50% Mg and 50% V, at 3.6×10¹⁴ cations/cm²", "family": "thinner and thicker dipole layers between amorphous silica and largely crystalline hafnia", "design": {"dopant": "V", "codopant": "Mg", "share": 50, "cations": 4}, "added_cations_1e14_per_cm2": {"Mg": 1.81, "V": 1.81}, "method": "Learned potentials made this structure. NEP89 quenched the two films, and PET-MAD relaxed them, and then, with every mass set to 25 u, melted the middle of the stack at 5000 K, held it at 3200 K for 4.5 ps, cooled it to 1400 K in 9 ps and then to 100 K, and relaxed it. r²SCAN at 500 eV (PAW, Γ point, dipole correction) then relaxed it for up to 12 steps, towards 0.12 eV/Å. Atoms tagged 0 stayed where the potentials put them, and those tagged 2 moved as one body. The undoped stacks' and crystalline oxides' values were calculated beforehand in the DFT code, with the same PAW files. A threshold shift is the vacuum step of a blank, which is the same stack with a layer of HfO₂, less this stack's. The blank's layer has as many cations as this one. What HSE06 adds to the blank is taken from a blank with eight. No cell was tested for whether bonds still join the silica to the hafnia.", "check_against_measurements": "At this dose the method failed its check. With La, Al and Y, mean shifts from the blank were 0.165 V off, where predicting no shift gives 0.166, though the three came out in the measured order. From the stack with no layer, which wasn't the check's zero, they were 0.05 V off. The measured values were interpolated or scaled from other doses, and the other elements and quantities are unchecked at this one. Measured with Mg alone, in other stacks: −0.2 V (Ritzenthaler et al., ICICDT 2015) and −0.5 V (Sato et al., VLSI Symposium 2008), both at unknown doses. No measured shift was compared for V.", "limits": "There is no silicon channel, gate metal or fixed charge, and the layer was put at the interface by hand. The potentials have no explicit long-range electrostatics. PET-MAD's energies favour large dipoles more than r²SCAN's do, so it probably exaggerates differences between layers. The slab's free faces can set its gap. The melt's height is fixed by an assumed volume for each oxide, which the added thickness mostly repeats.", "note": "This is one small glass. Its step scatters from glass to glass by 0.6 to 1.2 V, depending on the layer, so only the mean of many is a prediction. A state's shares are as the DFT code divides it among the atoms, and another division would give other shares.", "zero_of_the_shifts": "The blank only adds HfO₂ to HfO₂, which should shift nothing, yet its vacuum step lies 0.21 ± 0.05 V from that of the stack with no layer, for an unknown cause. So the zero of these shifts is unsure by about that much, and those from the blank were mostly more negative than the measured ones. This layer's mean shift is negative from the blank and positive from the stack with no layer, so the calculation doesn't show which way it moves a threshold.", "threshold_shift_of_all_cells_V": {"mean": -0.188, "standard_error": 0.069, "cells": 125, "mean_from_the_stack_with_no_layer": 0.022}, "r2SCAN": {"vacuum_step_hafnia_less_silica_eV": -1.257, "slab_gap_eV": 2.471, "highest_filled_state_shares": {"O": 0.94, "Si": 0.04, "Hf": 0.0, "V": 0.0, "Mg": 0.01}, "lowest_empty_state_shares": {"O": 0.29, "Si": 0.01, "Hf": 0.03, "V": 0.67, "Mg": 0.0}, "threshold_shift_V": -0.618, "largest_force_left_eV_per_angstrom": 1.864, "dopants": {"Mg": {"effective_coordination_number": 3.66, "oxygen_bond_angstrom": 1.977, "share_of_its_oxygens_on_Si": 0.86, "share_of_its_oxygens_on_Hf": 0.29}, "V": {"effective_coordination_number": 3.84, "oxygen_bond_angstrom": 1.711, "share_of_its_oxygens_on_Si": 0.12, "share_of_its_oxygens_on_Hf": 0.88}}, "Si_O_Si_bridges": 39, "oxygens_on_one_Si": 17, "O_O_bonds": 0}, "structure_from_the_learned_potentials": {"cell_angstrom": [10.5, 10.5, 28.0], "elements": "O Si Si Si O O O Si O O O Si Si O Si O Si Si Si O Si O O Si O O O Si Si O O O O O Si O O Si O O Si O O O O Si O O Si O O O O Si O Si O O O Si Si O O Si O O O O O O O O Hf O O Hf O O O O Hf O O Hf Hf O Hf O O O Hf O Hf O O O O O Hf O Hf O O O Hf O O Hf O O Hf Hf O O Hf O O O O Hf Hf O O O O Hf O Hf O O Hf O O O Hf O O O Hf O Hf O O Hf V O Mg Mg O O O O V O O", "tags": "11100011111001000110111001011001110001011000001100101011000001110010000121212211121221122211111221212111221211112122221122111122221211222222112111111111111", "positions_angstrom": [[5.158, 3.048, 12.109], [4.333, 4.316, 11.575], [6.4, 7.405, 9.352], [1.159, 3.825, 6.141], [6.919, 7.622, 6.156], [6.469, 1.469, 6.378], [10.082, 6.082, 12.097], [9.896, 4.583, 11.69], [9.674, 10.345, 13.419], [5.33, 8.373, 9.972], [4.501, 10.199, 11.527], [8.874, 3.632, 6.466], [10.361, 4.846, 8.641], [7.934, 1.894, 14.262], [3.841, 4.795, 5.944], [1.033, 4.197, 7.727], [7.846, 0.888, 7.055], [8.222, 1.135, 10.071], [3.997, 9.212, 10.263], [4.77, 3.497, 5.545], [7.841, 7.9, 11.827], [0.945, 8.449, 13.132], [2.009, 6.549, 16.693], [8.081, 8.376, 7.04], [1.217, 0.791, 8.377], [9.783, 1.129, 10.005], [1.856, 8.238, 7.558], [2.804, 6.39, 15.27], [0.425, 0.004, 9.58], [8.982, 2.022, 6.759], [10.392, 9.069, 9.01], [7.652, 7.1, 13.229], [7.277, 6.893, 10.643], [10.342, 1.345, 15.621], [2.26, 1.358, 7.275], [3.602, 4.779, 7.544], [3.718, 9.927, 8.768], [10.488, 9.395, 12.281], [2.317, 4.683, 5.352], [5.092, 5.65, 12.122], [1.82, 4.174, 13.298], [7.567, 8.204, 8.6], [1.594, 2.268, 6.126], [10.159, 4.002, 5.514], [4.715, 6.122, 5.623], [6.066, 3.047, 6.428], [2.848, 8.309, 10.849], [7.363, 1.566, 11.255], [0.318, 7.854, 8.034], [0.245, 6.421, 8.807], [0.852, 10.213, 11.142], [8.157, 9.908, 6.499], [0.382, 3.731, 12.734], [4.162, 3.597, 8.486], [10.27, 4.218, 10.123], [5.578, 9.677, 12.667], [7.372, 3.883, 5.904], [3.384, 2.216, 8.087], [7.768, 0.681, 8.641], [3.17, 9.232, 7.392], [5.41, 7.195, 6.633], [4.164, 4.13, 9.98], [9.3, 8.569, 11.552], [3.06, 2.185, 15.418], [5.585, 6.609, 8.148], [2.811, 0.039, 6.498], [2.803, 4.461, 12.078], [9.612, 7.793, 6.913], [8.996, 4.578, 7.789], [4.389, 8.449, 6.701], [5.712, 3.369, 8.0], [6.984, 9.299, 11.943], [4.167, 10.397, 22.219], [5.003, 8.27, 13.3], [5.64, 10.398, 20.834], [6.112, 1.194, 15.614], [2.875, 8.655, 22.592], [8.16, 6.897, 20.64], [5.134, 10.474, 16.787], [2.679, 10.463, 17.88], [4.538, 10.419, 18.777], [8.163, 3.398, 20.641], [9.851, 6.826, 15.629], [4.167, 3.398, 22.222], [6.752, 5.151, 21.126], [9.412, 1.667, 18.129], [8.06, 3.208, 18.388], [5.635, 6.899, 20.832], [0.068, 1.648, 22.642], [0.068, 8.649, 22.645], [5.911, 6.291, 13.793], [1.508, 8.004, 18.864], [5.729, 4.504, 16.61], [9.98, 9.696, 18.142], [4.025, 8.273, 17.776], [2.914, 10.399, 20.634], [5.315, 8.647, 22.647], [4.326, 1.851, 18.828], [9.419, 3.398, 22.222], [6.557, 9.259, 18.914], [1.501, 5.152, 21.12], [6.928, 2.808, 16.682], [6.702, 4.712, 18.447], [4.607, 2.693, 15.717], [1.505, 1.65, 21.119], [0.383, 6.901, 20.829], [2.15, 2.474, 16.745], [6.755, 1.648, 21.127], [6.988, 1.541, 19.029], [1.446, 1.884, 19.07], [3.052, 6.652, 18.518], [8.116, 10.422, 18.505], [5.639, 3.399, 20.835], [7.971, 0.079, 16.114], [1.504, 8.65, 21.118], [0.388, 10.4, 20.829], [0.066, 5.15, 22.645], [5.313, 5.149, 22.648], [8.908, 7.187, 17.921], [2.915, 3.256, 18.556], [9.417, 6.899, 22.222], [8.165, 10.392, 20.642], [4.098, 4.857, 17.796], [1.848, 5.034, 19.047], [2.951, 7.922, 14.78], [0.757, 0.818, 17.526], [2.912, 3.4, 20.638], [9.422, 10.396, 22.221], [8.126, 5.151, 22.596], [8.128, 1.65, 22.597], [3.192, 9.45, 16.2], [2.872, 5.154, 22.591], [4.305, 5.746, 15.228], [5.8, 0.325, 13.822], [6.753, 8.649, 21.125], [2.908, 6.908, 20.636], [0.387, 3.401, 20.83], [2.876, 1.651, 22.591], [4.164, 6.9, 22.22], [5.316, 1.648, 22.648], [0.284, 8.001, 17.345], [1.757, 5.609, 14.206], [8.126, 8.648, 22.598], [7.0, 3.036, 12.8], [8.611, 6.125, 16.657], [6.943, 6.151, 16.023], [0.045, 6.815, 13.752], [2.902, 8.288, 12.765], [1.127, 9.431, 16.243], [6.45, 4.368, 14.233], [9.118, 4.589, 17.152], [8.388, 4.032, 11.93], [9.058, 0.702, 14.823], [3.11, 0.616, 15.067], [2.423, 3.033, 14.222]]}, "structure_after_r2SCAN": {"cell_angstrom": [10.5, 10.5, 28.0], "elements": "O Si Si Si O O O Si O O O Si Si O Si O Si Si Si O Si O O Si O O O Si Si O O O O O Si O O Si O O Si O O O O Si O O Si O O O O Si O Si O O O Si Si O O Si O O O O O O O O Hf O O Hf O O O O Hf O O Hf Hf O Hf O O O Hf O Hf O O O O O Hf O Hf O O O Hf O O Hf O O Hf Hf O O Hf O O O O Hf Hf O O O O Hf O Hf O O Hf O O O Hf O O O Hf O Hf O O Hf V O Mg Mg O O O O V O O", "tags": "11100011111001000110111001011001110001011000001100101011000001110010000121212211121221122211111221212111221211112122221122111122221211222222112111111111111", "positions_angstrom": [[5.16, 2.916, 11.901], [4.222, 4.159, 11.533], [6.396, 7.385, 9.326], [1.159, 3.825, 6.141], [6.919, 7.622, 6.156], [6.469, 1.469, 6.378], [9.714, 5.525, 12.256], [9.746, 4.092, 11.605], [9.634, 9.877, 13.285], [5.414, 8.456, 9.915], [4.482, 10.161, 11.489], [8.874, 3.632, 6.466], [10.361, 4.846, 8.641], [8.231, 1.646, 14.135], [3.841, 4.795, 5.944], [1.033, 4.197, 7.727], [7.846, 0.888, 7.055], [8.241, 1.035, 10.079], [4.029, 9.187, 10.224], [4.77, 3.497, 5.545], [7.695, 7.611, 11.863], [0.944, 7.978, 12.86], [1.921, 5.797, 16.49], [8.081, 8.376, 7.04], [1.217, 0.791, 8.377], [9.804, 1.103, 10.046], [1.856, 8.238, 7.558], [2.741, 5.632, 15.094], [0.437, -0.016, 9.585], [8.982, 2.022, 6.759], [10.392, 9.069, 9.01], [7.429, 6.758, 13.218], [7.122, 6.695, 10.609], [10.449, 0.754, 15.442], [2.26, 1.358, 7.275], [3.602, 4.779, 7.544], [3.718, 9.927, 8.768], [10.446, 8.987, 12.13], [2.317, 4.683, 5.352], [4.672, 5.52, 12.359], [1.713, 3.514, 13.08], [7.567, 8.204, 8.6], [1.594, 2.268, 6.126], [10.159, 4.002, 5.514], [4.715, 6.122, 5.623], [6.066, 3.047, 6.428], [2.937, 8.176, 10.739], [7.25, 0.916, 11.286], [0.318, 7.854, 8.034], [0.245, 6.421, 8.807], [0.784, 9.996, 11.123], [8.157, 9.908, 6.499], [0.26, 3.138, 12.528], [4.162, 3.597, 8.486], [10.302, 4.105, 10.056], [5.485, 9.644, 12.671], [7.372, 3.883, 5.904], [3.384, 2.216, 8.087], [7.768, 0.681, 8.641], [3.17, 9.232, 7.392], [5.41, 7.195, 6.633], [4.216, 4.254, 9.927], [9.186, 8.178, 11.484], [3.068, 1.591, 15.166], [5.585, 6.609, 8.148], [2.811, 0.039, 6.498], [2.634, 3.889, 11.838], [9.612, 7.793, 6.913], [8.996, 4.578, 7.789], [4.389, 8.449, 6.701], [5.712, 3.369, 8.0], [6.851, 8.986, 12.092], [4.171, 9.624, 21.915], [4.754, 8.512, 13.617], [5.643, 9.626, 20.53], [6.071, 0.686, 15.561], [2.878, 7.882, 22.287], [8.163, 6.124, 20.336], [5.181, 9.749, 16.509], [2.763, 9.739, 17.505], [4.524, 9.732, 18.481], [8.167, 2.625, 20.337], [9.811, 6.25, 15.422], [4.171, 2.625, 21.918], [6.755, 4.378, 20.821], [9.47, 0.986, 17.914], [8.151, 2.488, 18.178], [5.638, 6.126, 20.528], [0.072, 0.874, 22.338], [0.072, 7.876, 22.34], [5.882, 5.811, 13.923], [1.547, 7.362, 18.626], [5.755, 3.938, 16.594], [9.986, 9.01, 17.781], [4.002, 7.458, 17.307], [2.918, 9.626, 20.329], [5.319, 7.874, 22.343], [4.362, 1.144, 18.509], [9.423, 2.625, 21.918], [6.59, 8.504, 18.596], [1.505, 4.379, 20.816], [6.92, 2.257, 16.516], [6.788, 4.052, 18.387], [4.567, 2.174, 15.587], [1.508, 0.877, 20.814], [0.387, 6.128, 20.525], [2.134, 1.839, 16.476], [6.758, 0.875, 20.823], [7.001, 0.812, 18.705], [1.507, 1.107, 18.781], [3.047, 5.956, 18.255], [8.117, 9.691, 18.203], [5.643, 2.626, 20.531], [7.925, -0.39, 15.871], [1.507, 7.878, 20.813], [0.392, 9.627, 20.524], [0.07, 4.376, 22.34], [5.316, 4.376, 22.344], [9.012, 6.464, 17.772], [2.897, 2.555, 18.28], [9.421, 6.126, 21.917], [8.169, 9.619, 20.337], [4.153, 4.192, 17.762], [1.81, 4.294, 18.742], [2.863, 7.108, 14.486], [0.813, 0.081, 17.231], [2.916, 2.628, 20.334], [9.426, 9.623, 21.917], [8.129, 4.378, 22.291], [8.132, 0.878, 22.292], [3.326, 8.746, 15.772], [2.876, 4.381, 22.287], [4.261, 5.061, 15.221], [5.917, 0.493, 13.57], [6.756, 7.876, 20.821], [2.911, 6.135, 20.331], [0.39, 2.628, 20.525], [2.879, 0.878, 22.286], [4.168, 6.127, 21.916], [5.32, 0.875, 22.343], [0.347, 7.33, 17.07], [1.679, 4.873, 14.062], [8.129, 7.875, 22.294], [6.909, 2.47, 12.672], [8.625, 5.495, 16.479], [6.888, 5.604, 15.974], [0.158, 6.351, 13.624], [2.943, 7.868, 12.614], [1.229, 8.699, 15.935], [6.518, 3.921, 14.036], [9.092, 3.923, 16.862], [8.297, 3.344, 11.583], [9.08, 0.29, 14.65], [3.204, 0.036, 14.817], [2.416, 2.36, 13.921]]}, "run_times": ["melt and quench of 2 cells with the learned potential PET-MAD, 64 runs (155 atoms): 1,816 to 5,618 s each on 4 vCPUs (AMD EPYC, Intel Xeon).", "r²SCAN relaxation, 128 runs (155 atoms): 90 to 798 s each on 16 vCPUs (AMD EPYC, Intel Xeon).", "HSE06 single point, 4 runs (155 atoms): 434 to 780 s each on 16 vCPUs (AMD EPYC)."]}